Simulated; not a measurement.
{"formula": "Mn3F8", "space_group": "Cc", "property": "one free layer's structure and bands, and the energy to peel it off the crystal", "method": {"name": "r²SCAN+U+rVV10 (U = 1.7 eV on Mn), with HSE06 for the gap that is marked so", "program": "dft", "known_error": "Layers with moments or a Hubbard U are all but untested against measurement, and in our tests of r²SCAN+rVV10 on others its exfoliation energies lay within the wide scatter of measurements for three crystals and 35% under the one measurement for a fourth, the gaps of 11 monolayers were on average a fifth narrower than tunnelling spectra give on a substrate (which itself narrows them), and the ionisation energies of three dichalcogenides were within 0.15 eV of the usual values on a substrate, so that with the narrow gaps their affinities came out 0.4 to 0.6 eV too large, while wide-gap BN's ionisation energy was 1.5 eV too small. Those tests were all without HSE06."}, "notes": ["Here k is in the reciprocal vectors of the layer's cell.", "The layer's gap and levels depend on the Hubbard U, and on the program: in our tests on three such layers, two programs' gaps differed by 0.03 to 0.5 eV.", "The layer's values leave out spin–orbit coupling.", "The free layer keeps the order of spins that it has within the crystal, and no other was tried.", "The shortest contact between the crystal's layers is F–F.", "The layer was relaxed with about 14 Å of vacuum between its images, keeping its symmetry, and wasn't tested for distortions or unstable vibrations. Its cell is converged to about 0.3% by its stress, with any steps made between relaxations in fixed cells.", "The space group and the ground state are the bulk crystal's, as are the sizes of the errors in the later notes, though their warnings about the method hold for the layer too.", "The remaining notes are on the crystal's structure and ground state.", "In our tests on five chlorides and bromides, the gap in r²SCAN with a U was up to 1.5 eV too narrow. We have tested no fluoride, whose gap may be several eV too narrow.", "r²SCAN+U+rVV10 can choose the wrong magnetic order, or give one to a crystal that really has none."], "caution": "Some of these results are doubtful; see the notes after them.", "structure": {"free_layer": {"layer_group_in_its_standard_setting": "p-1", "cell": {"a": 6.304, "b": 6.292, "gamma": 117.98}, "columns": ["element", "x", "y", "height_Å", "moment_within_its_sphere_μB"], "atoms": [["Mn", 0.0, 0.5, 0.0, 3.3], ["Mn", 0.5, 0.0, 0.0, 4.22], ["Mn", 0.5, 0.5, 0.0, 3.28], ["F", 0.353, 0.6557, -1.093, 0.08], ["F", 0.8268, 0.6169, -0.974, 0.04], ["F", 0.3754, 0.221, -0.951, 0.03], ["F", 0.8376, 0.2057, -0.842, 0.03], ["F", 0.1625, 0.7944, 0.841, 0.03], ["F", 0.6247, 0.7789, 0.951, 0.03], ["F", 0.1732, 0.3831, 0.975, 0.04], ["F", 0.6472, 0.3443, 1.093, 0.08]], "relaxed_in": "r²SCAN+U+rVV10 (U = 1.7 eV on Mn)"}, "bulk_crystal": {"cell": {"a": 6.592, "b": 10.834, "c": 8.061, "beta": 91.15}, "sites": [["Mn", "4a", -0.0022, 0.0845, -0.0075], ["Mn", "4a", 0, 0.4172, 0.5], ["Mn", "4a", 0.2506, 0.1679, 0.5139], ["F", "4a", 0.0275, 0.0547, 0.6244], ["F", "4a", 0.0441, 0.2405, 0.3965], ["F", "4a", 0.229, 0.1535, 0.0864], ["F", "4a", 0.2593, -0.0247, 0.8769], ["F", "4a", 0.2551, 0.318, 0.6377], ["F", "4a", 0.2643, 0.4836, 0.3987], ["F", "4a", 0.4611, 0.2711, 0.374], ["F", "4a", 0.4563, 0.09, 0.6315]], "relaxed_in": "r²SCAN+U+rVV10 (U = 1.7 eV on Mn)", "starting_structure": "a calculated one from the Materials Project"}}, "values": {"exfoliation_energy_meV_per_Å2": 13.9, "exfoliation_energy_meV_per_atom": 45, "layer_band_gap_eV": 1.31, "layer_gap_is_direct": false, "layer_least_direct_gap_within_one_spin_eV": 1.43, "layer_valence_top_at": "Γ", "layer_conduction_bottom_at": "k = (0, 0.5)", "layer_band_gap_hse06_eV": 2.74, "layer_ionisation_energy_eV": 7.53, "layer_electron_affinity_eV": 6.22, "layer_magnetic_order": "ferromagnetic", "layer_net_moment_μB_per_formula_unit": 13.0, "layer_thickness_between_outermost_nuclei_Å": 2.19, "layer_strain_when_freed_percent": {"least": -1.6, "greatest": -0.4}, "layer_spacing_in_the_crystal_Å": 4.03, "shortest_contact_between_layers_Å": 2.66}, "ground_state": {"method": "r²SCAN+U+rVV10", "program": "dft", "energy_above_hull_meV_per_atom": 99, "magnetic_order": "ferromagnetic", "kind_of_order_is_decided_in_this_method": false}, "notes_on_the_results": {"notes": ["Where the edges lie is less sure than the gap, since other valleys may come close.", "In HSE06, by the DFT code, at the same positions and without spin–orbit coupling, the layer's gap is 2.74 eV. The crystal's gap in HSE06 is 2.99 eV.", "Its electrons with a Hubbard U keep the orbitals that they fill in the crystal.", "The remaining notes are on the crystal's structure and ground state.", "The magnetic order is undecided, since the lowest states are too close to rank with confidence."]}, "run_times": {"this_property": ["r²SCAN+U+rVV10 single point, 12 runs (spin-polarised): from 13 s (11 atoms, 16 k-points, cell with vacuum) to 50 s (22 atoms, 4×4×4 k-mesh) on 16 vCPUs (Intel Xeon), summing to 6.9 min.", "r²SCAN+U+rVV10 relaxation in a fixed cell, 5 runs (11 atoms, 16 k-points, spin-polarised, cell with vacuum): from 24 s to 34 s (both of those: 8 steps) on 16 vCPUs (Intel Xeon), summing to 2.4 min.", "r²SCAN+U+rVV10 single point with band energies, 3 runs (11 atoms, 16 k-points, spin-polarised, cell with vacuum): from 29 s (bands at 52 k-points) to 68 s (bands at 78 k-points) on 16 vCPUs (Intel Xeon), summing to 2.6 min.", "HSE06 single point with band energies (11 atoms, 16 k-points, bands at 3 k-points, spin-polarised, cell with vacuum): 45 s on 32 vCPUs (Intel Xeon).", "HSE06 single point (22 atoms, 24 k-points, spin-polarised): 44 s on 16 vCPUs (AMD EPYC).", "Together these used 3.8 vCPU-hours."]}}